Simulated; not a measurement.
{"formula": "Ti3Sn", "space_group": "Pmmn", "property": "relaxed structure and formation energy", "method": {"name": "r²SCAN", "program": "dft", "known_error": "On alloys and other crystals with few anions or none in our tests, it missed measured formation enthalpies by 0.05 eV per atom and volumes by 1.5% on average. Its competing phases and elements may have used any of our builds. Put on one zero, their energies agreed within 0.13 meV per atom in nine of ten, but about one magnetic run in fifty ended in another state."}, "notes": ["A learned potential took the relaxation's first steps, and DFT finished it. No distortion of lower symmetry was looked for, except any that an order of spins or orbitals brings, so the crystal may be unstable against one.", "The values with spin–orbit coupling rest on a further run, with no atom moved and the spins started along c. All the others leave it out.", "The hull is built from a list of measured and predicted phases of these elements, in the same method. Most of those were relaxed by a learned potential and then loosely by DFT, which in a few left the potential's cell as it was.", "In our tests the cohesive energies of 22 transition metals missed by 0.4 eV per atom on average, and a compound carries its elements' errors in proportion.", "The states at the Fermi level are averaged over about 0.1 eV.", "A label such as Ti1 counts that element's sites, in the structure's order.", "The formation energy is relative to ω-Ti (lower in r²SCAN than its usual form) and grey Sn.", "r²SCAN puts grey tin, the reference for Sn, about 0.1 eV per atom too far below white tin, the metal (against the real difference in Mehl et al., arXiv:2010.07168). So a metal's formation energy can be about 0.1 eV too high for each Sn atom, as our fit to measured intermetallics also finds, with a wide scatter. That changes its energy above the hull only where elemental Sn is a competing phase.", "r²SCAN can give a metal moments that are too large, or that the real one lacks, and can choose the wrong order."], "structure": {"origin_choice": 2, "cell": {"a": 4.759, "b": 5.755, "c": 5.279}, "sites": [["Ti", "2a", 0.25, 0.25, 0.1505], ["Ti", "4e", 0.25, 0.0019, 0.6452], ["Sn", "2b", 0.25, 0.75, 0.1592]], "relaxed_in": "r²SCAN", "before_relaxation": {"source": "a calculated one from the Open Quantum Materials Database", "space_group": "Pmmn", "origin_choice": 2, "cell": {"a": 4.751, "b": 5.706, "c": 5.26}, "sites": [["Ti", "2a", 0.25, 0.25, 0.1512], ["Ti", "4e", 0.25, 0.0008, 0.6449], ["Sn", "2b", 0.25, 0.75, 0.1586]]}}, "values": {"formation_energy_eV_per_atom": -0.319, "energy_above_hull_meV_per_atom": 24, "cohesive_energy_eV_per_atom": 4.65, "band_gap_eV": 0.0, "states_at_fermi_level_per_eV_per_atom": 0.55, "unenhanced_sommerfeld_coefficient_mJ_per_K2_per_mol_of_atoms": 1.29, "density_g_per_cm3": 6.02, "volume_Å3_per_atom": 18.07, "magnetic_order": "antiferromagnetic", "kind_of_order_is_decided_in_this_method": true, "net_moment_μB_per_formula_unit": 0.0, "formation_energy_with_spin_orbit_eV_per_atom": -0.319, "band_gap_with_spin_orbit_eV": 0.0, "states_at_fermi_level_with_spin_orbit_per_eV_per_atom": 0.55, "dimensions_of_bonding": 3, "is_polar": false, "nearest_neighbours_Å": {"Ti–Ti": 2.83, "Ti–Sn": 2.88}, "neighbours": {"Ti1": "4 Sn (2 at 2.88 and 2 at 2.89 Å) and 8 Ti (2 at 2.98, 4 at 2.99 and 2 at 3.03 Å) [anticuboctahedron]", "Ti2": "8 Ti at 2.83 to 3.03 Å and 4 Sn (1 at 2.95, 2 at 2.96 and 1 at 3.08 Å) [anticuboctahedron]", "Sn": "12 Ti at 2.88 to 3.08 Å [anticuboctahedron]"}, "lowest_mixture_of_other_formulas": [{"formula": "Ti5Sn", "space_group": "Cmmm", "share_of_atoms": 0.5, "formation_energy_eV_per_atom": -0.209, "structure_is_from": "Alexandria"}, {"formula": "Ti2Sn", "space_group": "P6_3/mmc", "share_of_atoms": 0.5, "formation_energy_eV_per_atom": -0.382, "structure_is_from": "the Materials Project"}], "energy_above_that_mixture_meV_per_atom": -23}, "measured": ["Measured on Ti3Sn (P63/mmc): density 6 g/cm³."], "notes_on_the_results": {"notes": ["The crystal lies 24 meV per atom above another structure of this formula, one built by analogy in space group Pm-3n. That structure has a formation energy of −0.344 eV per atom and 18.3 Å³ per atom, and is listed with 8 atoms in its primitive cell. On its own mesh of k-points, that structure's gap is zero in r²SCAN.", "Another structure of this formula, one from the Materials Project in space group Cmcm, lies 11 meV per atom below the crystal.", "The relaxed crystal is itself among the listed phases, one built by analogy."]}, "run_times": {"relaxation_and_ground_state": ["The learned potential PET-MAD, first guess at the structure, which DFT may not use (8 atoms): 11 s on 4 vCPUs (AMD EPYC).", "r²SCAN single point, 13 runs (8 atoms): from 14 s (300 k-points, light settings) to 89 s (300 k-points, spin-polarised, light settings) on 4 vCPUs (Intel Xeon), summing to 8.7 min.", "r²SCAN single point, 20 runs (spin-polarised): from 6 s (16 atoms, 168 k-points, light settings) to 68 s (8 atoms, 300 k-points, light settings) on 16 vCPUs, summing to 8.6 min.", "r²SCAN relaxation, 2 runs (8 atoms, 256 k-points, spin-polarised): 16 s (6 steps) and 41 s (5 steps) on 16 vCPUs (Intel Xeon).", "r²SCAN single point with band energies (8 atoms, 630 k-points, bands at 270 k-points, spin-polarised): 84 s on 16 vCPUs (Intel Xeon).", "r²SCAN single point with density of states (8 atoms, 128 k-points, 1,024-point k-mesh for the density of states, spin-polarised): 42 s on 16 vCPUs (Intel Xeon).", "r²SCAN+SOC single point with density of states (8 atoms, 128 k-points, 1,024-point k-mesh for the density of states): 51 s on 16 vCPUs (Intel Xeon).", "Together these used 3.9 vCPU-hours."]}}